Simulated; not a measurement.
{"molecule": "RuOCl3", "what": "How trichlorooxoruthenium ionises, takes up an electron and breaks into ions, in the gas", "formula": "Cl3ORu", "about": "Each species is calculated as one molecule in vacuum, in its lowest form found. Molecules are chosen to fill series, and some have never been made.", "series": ["The ions of MOCl3, in the gas", "The ions of Ru(O)X3, in the gas", "The ions of RuOClₙ, in the gas", "Ions by the loss of O from MOCl3, in the gas", "Ions by the loss of O from Ru(O)X3, in the gas", "Ions by the loss of O from RuOClₙ, in the gas", "Ions by the loss of Cl from MOCl3, in the gas", "Ions by the loss of X from Ru(O)X3, in the gas", "Ions by the loss of Cl from RuOClₙ, in the gas"], "method": {"program": "PySCF 2.15.1, with density fitting. Our own code converges most of its orbitals, by direct minimisation, moves the atoms, and does some of its sums in a faster order.", "structures": "Relaxed in ωB97X-D3(BJ) and def2-TZVP (def2-SVP on C and H past 12 atoms), with core potentials beyond Kr, and with diffuse s and p functions for an anion. Differences of its forces gave the harmonic vibrations. Hirshfeld's charges and spins rest on spherical, spin-restricted Hartree–Fock atoms in their ground configurations, with fractional fillings.", "search": "A neutral's shapes, conformers and spins were searched with the learned potential OrbMol-v2, and then with DFT. Each ion was relaxed in its likely spins, first in def2-SVP, from the neutral's structure, from forms that the potential proposed and, with up to 8 atoms, from stretched and bent ones. It's the lowest form that any start reached, even if its bonds changed. Other isomers weren't searched for, and may lie lower.", "energies": "Differences of single points on those structures, with all electrons and scalar relativity (X2C), in x2c-TZVPPall with diffuse s, p and d functions (on H, x2c-TZVPall with a diffuse s). Each electronic state is the lowest found in ωB97X-D3(BJ), and the other methods start from it. Open shells are unrestricted, and so is a singlet where that was found to lower it. The main method is ωB97M-V, whose VV10 term is added after convergence, and B2GP-PLYP is a double hybrid. Each species has the spin that is lowest in ωB97M-V, unless all three other functionals put another lower. PBE0, and r²SCAN more so, tend to spread a hole or an extra electron too widely, which makes such ions too stable. An anion counts only if it holds its electron, in ωB97M-V and at its own structure, since the energy of one that doesn't depends on the basis.", "CCSD(T)": "On BHandHLYP's determinant of the same state, in x2c-QZVPPall with diffuse s to f functions (on H, x2c-TZVPPall with diffuse s and p). The empty orbitals are cut to the natural ones with fillings over about 10⁻⁴, and MP2 adds the rest. The valence is correlated, with the outer core of groups 1 to 12 and the filled d shell of groups 13 and 14. It isn't extrapolated to a complete basis.", "shared_terms": "Every method's value includes the same spin–orbit shift, from two-component X2C with Boettger's screening, in a split-valence basis, with 30% exact and 70% non-collinear Slater exchange, whose spin part is scaled where a transition metal's spin would otherwise change. In tests that scaling itself lowered a state by up to 0.14 eV (2% of an ionisation energy), and which states had it isn't recorded. The shift can also miss much of a degenerate level's lowering, which matters most in small radicals of heavy metals. Adiabatic values and thresholds are for 0 K, with the same unscaled zero-point energies. Vertical ones have none. An affinity is positive where the anion lies below the neutral.", "neutrals_whose_search_was_refined_in_PBE0-D3(BJ)_in_dft": ["RuCl3"]}, "checks_against_measurements": ["On 24 measured vertical ionisation energies of transition metals' compounds (d⁰ and d¹⁰ halides and oxides, metallocenes and two carbonyls), ωB97M-V is off by a mean of 0.22 eV (2.3%), which passes the limit of 5% that was set beforehand, as do its trends. It had no case like this one, so this counts as unchecked.", "On 23 measured adiabatic ionisation energies of transition metals' compounds (small oxides, carbonyls, Cp compounds and three monofluorides), ωB97M-V is off by a mean of 0.22 eV (2.9%), which passes the limit of 5% that was set beforehand, as do its trends. It had no case like this one, so this counts as unchecked.", "On 36 measured adiabatic electron affinities of transition metals' compounds (mostly oxides and carbonyls, with only two halides), ωB97M-V is off by a mean of 0.20 eV (9.8%), which passes the limit of 12% that was set beforehand, as do its trends. It had no case like this one, so this counts as unchecked.", "On 14 measured vertical detachment energies (two thirds of them of metal halides' closed-shell anions), ωB97M-V is off by a mean of 0.13 eV (2.7%), but that is too few to judge. It gave no value for 1 more. Its mean signed error is -2.0%, and its largest is 0.22 eV. Its differences between related molecules are 17% off, and 5 of the 5 that are clearly not zero have the right sign. The other methods' mean errors are PBE0-D3(BJ) 11.1% on 14, r²SCAN-D4 15.0% on 14, B2GP-PLYP-D3(BJ) 5.4% on 14, CCSD(T) 1.2% on 14.", "On 16 measured thresholds of dissociative ionisation (of halomethanes, three hydrides and three carbonyls), ωB97M-V is off by a mean of 0.25 eV (2.1%), which passes the limit of 3% that was set beforehand, as do its trends. It had no case like this one, so this counts as unchecked.", "Vertical affinities and the other thresholds have no check of their own."], "check_of_the_search": "120 of these molecules, of up to 25 atoms, were drawn at random and calculated again from other starts, with twice the search. Of 63 main-group ones, 59 kept their ionisation energies and adiabatic affinity within 0.05 eV (about 0.5% of an ionisation energy), and in 1 a value changed by over 0.2 eV or only one search found the ion. Of 57 with a transition metal, 54 kept their ionisation energies and adiabatic affinity within 0.05 eV (about 0.5% of an ionisation energy), and in none a value changed by over 0.2 eV or only one search found the ion.", "check_in_a_second_code": "Psi4 1.11 repeated ωB97M-V's single points for 56 small molecules drawn at random, from its own first guess and with no search for the electronic state. Of 99 adiabatic ionisation energies and affinities, 88 agree within 0.02 eV (about 0.2% of an ionisation energy, or 1% of an affinity), and 9 differ by over 0.1 eV. In 8 of those Psi4's total energies are the higher, as they would be if it stopped in a higher state. The median difference is 0.3 meV. ", "doubts": ["Some of these results are doubtful; see the notes after them."], "ionisation": {"vertical_ionisation_energy": {"eV": {"ωB97M-V": 10.21, "PBE0-D3(BJ)": 9.87, "r²SCAN-D4": 9.48, "B2GP-PLYP-D3(BJ)": 9.7, "CCSD(T)": 9.9}, "agreement": "They agree on its sign, and span 0.73 eV (7% of ωB97M-V's).", "of_which_eV": {"spin–orbit": 0.0}}, "adiabatic_ionisation_energy": {"eV": {"ωB97M-V": 10.01, "PBE0-D3(BJ)": 9.67, "r²SCAN-D4": 9.33, "B2GP-PLYP-D3(BJ)": 9.56, "CCSD(T)": 9.76}, "agreement": "They agree on its sign, and span 0.68 eV (7% of ωB97M-V's).", "of_which_eV": {"zero-point": 0.02, "spin–orbit": 0.01}}, "the_ion's_relaxation_from_the_neutral's_structure_in_ωB97M-V_eV": -0.23, "the_orbital_that_is_emptied_in_ωB97M-V": {"percent_on": {"Ru 4d": 51, "Cl 3p": 44, "O 2p": 4}, "rms_radius_Å": 1.8, "without_that_electron_it_is_a": "triplet"}}, "attachment": {"vertical_electron_affinity": {"eV": {"ωB97M-V": 3.67, "PBE0-D3(BJ)": 3.36, "r²SCAN-D4": 3.05, "B2GP-PLYP-D3(BJ)": 3.28, "CCSD(T)": 3.49}, "agreement": "They agree on its sign, and span 0.62 eV (17% of ωB97M-V's).", "of_which_eV": {"spin–orbit": 0.0}}, "adiabatic_electron_affinity": {"eV": {"ωB97M-V": 4.09, "PBE0-D3(BJ)": 3.73, "r²SCAN-D4": 3.44, "B2GP-PLYP-D3(BJ)": 3.7, "CCSD(T)": 3.91}, "agreement": "They agree on its sign, and span 0.65 eV (16% of ωB97M-V's).", "of_which_eV": {"zero-point": 0.01, "spin–orbit": 0.01}}, "anion's_vertical_detachment_energy": {"eV": {"ωB97M-V": 4.29, "PBE0-D3(BJ)": 3.93, "r²SCAN-D4": 3.55, "B2GP-PLYP-D3(BJ)": 3.86, "CCSD(T)": 4.04}, "agreement": "They agree on its sign, and span 0.74 eV (17% of ωB97M-V's).", "of_which_eV": {"spin–orbit": -0.05}}, "the_ion's_relaxation_from_the_neutral's_structure_in_ωB97M-V_eV": -0.41, "the_extra_electron's_orbital_in_the_relaxed_anion_in_ωB97M-V": {"percent_on": {"Ru 4d": 63, "Cl 3p": 28, "O 2p": 8}, "rms_radius_Å": 1.6, "without_that_electron_it_is_a": "doublet"}}, "breaking": {"a_threshold_is": "The least energy that an electron has to bring, for two parts at rest in their lowest forms. An ion can appear later than that, since no barrier or rate of breaking is calculated, and attachment happens only at the molecule's resonances, which aren't calculated either. A negative threshold means that the step gives out energy. To break a bond into neutrals or an ion pair, an electron usually has to excite the molecule first, which can take several eV more than the energy given. Only the breaks that are listed were calculated, and another, such as one within a ligand or the loss of H2 or HX, may need less.", "breaks": [{"parts": [{"species": "RuCl3", "name": "ruthenium trichloride", "spins": {"RuCl3": "quartet", "RuCl3⁺": "triplet", "RuCl3⁻": "quintet"}, "in_ωB97M-V_eV": {"adiabatic ionisation energy": 9.7, "adiabatic electron affinity": 3.87}}, {"species": "O", "name": "oxygen atom", "spins": {"O": "triplet", "O⁺": "quartet", "O⁻": "doublet"}, "in_ωB97M-V_eV": {"adiabatic ionisation energy": 13.79, "adiabatic electron affinity": 1.47}}], "thresholds": [{"bond dissociation energy at 0 K": "RuOCl3 → RuCl3 + O", "eV": {"ωB97M-V": 3.9, "PBE0-D3(BJ)": 4.0, "r²SCAN-D4": 4.51, "B2GP-PLYP-D3(BJ)": 4.58, "CCSD(T)": 4.25}, "agreement": "They agree on its sign, and span 0.68 eV (17% of ωB97M-V's).", "of_which_eV": {"zero-point": -0.1, "spin–orbit": -0.02}}, {"dissociative ionisation": "e⁻ + RuOCl3 → RuCl3⁺ + O + 2 e⁻", "eV": {"ωB97M-V": 13.6, "PBE0-D3(BJ)": 13.49, "r²SCAN-D4": 13.76, "B2GP-PLYP-D3(BJ)": 13.88, "CCSD(T)": 13.76}, "agreement": "They agree on its sign, and span 0.39 eV (3% of ωB97M-V's).", "of_which_eV": {"zero-point": -0.08, "spin–orbit": -0.02}, "dissociation_energy_of_RuOCl3⁺_into_these_in_ωB97M-V_eV": 3.59}, {"dissociative ionisation": "e⁻ + RuOCl3 → RuCl3 + O⁺ + 2 e⁻", "eV": {"ωB97M-V": 17.68, "PBE0-D3(BJ)": 17.83, "r²SCAN-D4": 18.19, "B2GP-PLYP-D3(BJ)": 18.23, "CCSD(T)": 17.75}, "agreement": "They agree on its sign, and span 0.55 eV (3% of ωB97M-V's).", "of_which_eV": {"zero-point": -0.1, "spin–orbit": -0.02}, "dissociation_energy_of_RuOCl3⁺_into_these_in_ωB97M-V_eV": 7.67}, {"dissociative attachment": "e⁻ + RuOCl3 → RuCl3⁻ + O", "eV": {"ωB97M-V": 0.03, "PBE0-D3(BJ)": 0.42, "r²SCAN-D4": 1.13, "B2GP-PLYP-D3(BJ)": 0.92, "CCSD(T)": 0.43}, "agreement": "They leave its sign open, as one is within 0.05 eV of zero, and span 1.10 eV.", "of_which_eV": {"zero-point": -0.12, "spin–orbit": 0.0}, "dissociation_energy_of_RuOCl3⁻_into_these_in_ωB97M-V_eV": 4.11}, {"dissociative attachment": "e⁻ + RuOCl3 → RuCl3 + O⁻", "eV": {"ωB97M-V": 2.43, "PBE0-D3(BJ)": 2.64, "r²SCAN-D4": 3.02, "B2GP-PLYP-D3(BJ)": 3.21, "CCSD(T)": 2.86}, "agreement": "They agree on its sign, and span 0.78 eV (32% of ωB97M-V's).", "of_which_eV": {"zero-point": -0.1, "spin–orbit": -0.02}, "dissociation_energy_of_RuOCl3⁻_into_these_in_ωB97M-V_eV": 6.51}, {"ion pair": "e⁻ + RuOCl3 → RuCl3⁺ + O⁻ + e⁻", "eV": {"ωB97M-V": 12.13, "PBE0-D3(BJ)": 12.12, "r²SCAN-D4": 12.27, "B2GP-PLYP-D3(BJ)": 12.51, "CCSD(T)": 12.37}, "agreement": "They agree on its sign, and span 0.39 eV (3% of ωB97M-V's).", "of_which_eV": {"zero-point": -0.08, "spin–orbit": -0.02}}]}, {"parts": [{"species": "RuOCl2", "name": "dichlorooxoruthenium", "spins": {"RuOCl2": "singlet", "RuOCl2⁺": "doublet", "RuOCl2⁻": "doublet"}, "in_ωB97M-V_eV": {"adiabatic ionisation energy": 9.99, "adiabatic electron affinity": 3.11}}, {"species": "Cl", "name": "chlorine atom", "spins": {"Cl": "doublet", "Cl⁺": "triplet", "Cl⁻": "singlet"}, "in_ωB97M-V_eV": {"adiabatic ionisation energy": 12.99, "adiabatic electron affinity": 3.59}}], "thresholds": [{"bond dissociation energy at 0 K": "RuOCl3 → RuOCl2 + Cl", "eV": {"ωB97M-V": 2.15, "PBE0-D3(BJ)": 2.4, "r²SCAN-D4": 2.69, "B2GP-PLYP-D3(BJ)": 2.3, "CCSD(T)": 2.22}, "agreement": "They agree on its sign, and span 0.54 eV (25% of ωB97M-V's).", "of_which_eV": {"zero-point": -0.04, "spin–orbit": -0.06}}, {"dissociative ionisation": "e⁻ + RuOCl3 → RuOCl2⁺ + Cl + 2 e⁻", "eV": {"ωB97M-V": 12.14, "PBE0-D3(BJ)": 12.15, "r²SCAN-D4": 12.16, "B2GP-PLYP-D3(BJ)": 12.27, "CCSD(T)": 11.99}, "agreement": "They agree on its sign, and span 0.28 eV (2% of ωB97M-V's).", "of_which_eV": {"zero-point": -0.03, "spin–orbit": -0.05}, "dissociation_energy_of_RuOCl3⁺_into_these_in_ωB97M-V_eV": 2.13}, {"dissociative ionisation": "e⁻ + RuOCl3 → RuOCl2 + Cl⁺ + 2 e⁻", "eV": {"ωB97M-V": 15.13, "PBE0-D3(BJ)": 15.37, "r²SCAN-D4": 15.72, "B2GP-PLYP-D3(BJ)": 15.19, "CCSD(T)": 15.12}, "agreement": "They agree on its sign, and span 0.60 eV (4% of ωB97M-V's).", "of_which_eV": {"zero-point": -0.04, "spin–orbit": -0.03}, "dissociation_energy_of_RuOCl3⁺_into_these_in_ωB97M-V_eV": 5.13}, {"dissociative attachment": "e⁻ + RuOCl3 → RuOCl2⁻ + Cl", "eV": {"ωB97M-V": -0.96, "PBE0-D3(BJ)": -0.55, "r²SCAN-D4": -0.09, "B2GP-PLYP-D3(BJ)": -0.47, "CCSD(T)": -0.76}, "agreement": "They agree on its sign, and span 0.87 eV (91% of ωB97M-V's).", "of_which_eV": {"zero-point": -0.06, "spin–orbit": -0.03}, "dissociation_energy_of_RuOCl3⁻_into_these_in_ωB97M-V_eV": 3.13}, {"dissociative attachment": "e⁻ + RuOCl3 → RuOCl2 + Cl⁻", "eV": {"ωB97M-V": -1.44, "PBE0-D3(BJ)": -1.12, "r²SCAN-D4": -0.88, "B2GP-PLYP-D3(BJ)": -1.21, "CCSD(T)": -1.31}, "agreement": "They agree on its sign, and span 0.56 eV (39% of ωB97M-V's).", "of_which_eV": {"zero-point": -0.04, "spin–orbit": -0.02}, "dissociation_energy_of_RuOCl3⁻_into_these_in_ωB97M-V_eV": 2.65}, {"ion pair": "e⁻ + RuOCl3 → RuOCl2⁺ + Cl⁻ + e⁻", "eV": {"ωB97M-V": 8.56, "PBE0-D3(BJ)": 8.63, "r²SCAN-D4": 8.59, "B2GP-PLYP-D3(BJ)": 8.76, "CCSD(T)": 8.47}, "agreement": "They agree on its sign, and span 0.29 eV (3% of ωB97M-V's).", "of_which_eV": {"zero-point": -0.03, "spin–orbit": -0.01}}]}], "notes": ["In ωB97M-V the lowest dissociative ionisation here is e⁻ + RuOCl3 → RuOCl2⁺ + Cl + 2 e⁻, at 12.14 eV. It's the lowest in the other methods too.", "In ωB97M-V the lowest dissociative attachment here is e⁻ + RuOCl3 → RuOCl2 + Cl⁻, at -1.44 eV. It's the lowest in the other methods too."]}, "structures": [{"species": "RuOCl3", "spin": "doublet", "⟨S²⟩_in_ωB97M-V": 0.76, "spins_relaxed": ["doublet", "quartet"], "starts_relaxed": {"by the learned potential": 22, "by DFT": 10}, "in_ωB97X-D3(BJ)": {"parts": [{"part": "Ru", "count": 1, "Hirshfeld_charge_e": 0.66, "Hirshfeld_spin": 0.62}, {"part": "O", "count": 1, "distances_Å": {"Ru–O": 1.618}, "Hirshfeld_charge_e": -0.2, "Hirshfeld_spin": 0.2}, {"part": "Cl", "count": 1, "distances_Å": {"Ru–Cl": 2.207}, "Hirshfeld_charge_e": -0.16, "Hirshfeld_spin": 0.03}, {"part": "Cl", "count": 2, "distances_Å": {"Ru–Cl": 2.192}, "Hirshfeld_charge_e": -0.15, "Hirshfeld_spin": 0.08}], "angles_degrees": {"Cl–Ru–Cl": [96, 97, 111], "Cl–Ru–O": [109, 119]}, "zero_point_energy_eV": 0.191, "harmonic_wavenumbers_cm⁻¹": "80 88 147 168 234 423 436 437 1071", "atoms_Å": "Ru 0.000 0.000 0.000; O -0.025 0.916 1.333; Cl -0.828 -1.992 0.465; Cl -1.382 0.463 -1.637; Cl 1.926 -0.705 -0.774"}}, {"species": "RuOCl3⁺", "spin": "triplet", "⟨S²⟩_in_ωB97M-V": 2.02, "spins_relaxed": ["singlet", "triplet"], "electronic_energies_of_other_low_spins_over_this_one_eV": {"singlet": {"ωB97M-V": 0.21, "PBE0-D3(BJ)": 0.2, "r²SCAN-D4": 0.21, "B2GP-PLYP-D3(BJ)": 0.09, "note": "This is a mixture of spins (⟨S²⟩ is 1.01 in ωB97M-V), so the pure singlet's gap may differ much. It's probably about twice as large."}}, "starts_relaxed": {"by the learned potential": 26, "by DFT": 17}, "in_ωB97X-D3(BJ)": {"parts": [{"part": "Ru", "count": 1, "Hirshfeld_charge_e": 0.83, "Hirshfeld_spin": 1.04}, {"part": "O", "count": 1, "distances_Å": {"Ru–O": 1.614}, "Hirshfeld_charge_e": -0.09, "Hirshfeld_spin": 0.3}, {"part": "Cl", "count": 3, "distances_Å": {"Ru–Cl": 2.133}, "Hirshfeld_charge_e": 0.09, "Hirshfeld_spin": 0.22}], "angles_degrees": {"Cl–Ru–Cl": [105], "Cl–Ru–O": [114]}, "zero_point_energy_eV": 0.21, "harmonic_wavenumbers_cm⁻¹": "118 119 149 240 241 467 493 493 1074", "atoms_Å": "Ru 0.000 0.000 0.000; O 0.173 1.211 1.052; Cl -0.854 -1.761 0.848; Cl -1.257 0.476 -1.656; Cl 1.837 -0.646 -0.871"}}, {"species": "RuOCl3⁻", "spin": "singlet", "spins_relaxed": ["singlet", "triplet", "quintet"], "electronic_energies_of_other_low_spins_over_this_one_eV": {"triplet": {"ωB97M-V": 0.56, "PBE0-D3(BJ)": 0.44, "r²SCAN-D4": 0.35, "B2GP-PLYP-D3(BJ)": 0.53}}, "starts_relaxed": {"by the learned potential": 66, "by DFT": 28}, "in_ωB97X-D3(BJ)": {"parts": [{"part": "Ru", "count": 1, "Hirshfeld_charge_e": 0.45}, {"part": "O", "count": 1, "distances_Å": {"Ru–O": 1.631}, "Hirshfeld_charge_e": -0.34}, {"part": "Cl", "count": 3, "distances_Å": {"Ru–Cl": 2.283}, "Hirshfeld_charge_e": -0.37}], "angles_degrees": {"Cl–Ru–Cl": [99], "Cl–Ru–O": [118]}, "zero_point_energy_eV": 0.18, "harmonic_wavenumbers_cm⁻¹": "88 88 131 232 232 360 382 382 1016", "atoms_Å": "Ru 0.000 0.000 0.000; O 0.218 1.290 0.974; Cl -0.952 -1.877 0.884; Cl -1.318 0.251 -1.847; Cl 1.834 -0.943 -0.978"}}], "notes_on_the_results": {"doubts": ["ωB97M-V is 0.43 eV from CCSD(T) for e⁻ + RuOCl3 → RuCl3 + O⁻ (and over 0.35 eV for 2 more thresholds), so the main value is unsure.", "CCSD(T) is unsure, since its triples move it by 1.26 eV for e⁻ + RuOCl3 → RuCl3⁻ + O (and over 0.6 eV for 3 more thresholds).", "The methods disagree on the spin of RuOCl2: the triplet is lower in r²SCAN-D4, by up to 0.03 eV. The relaxed RuOCl2 is taken as the singlet in every method.", "In the reference determinant of CCSD(T), RuOCl2 is a mixture of spins (⟨S²⟩ is 0.45, against 0.00 for a pure singlet), which makes CCSD(T) less sure.", "In the reference determinant of B2GP-PLYP-D3(BJ), RuOCl2⁺ is a mixture of spins (⟨S²⟩ is 0.97, against 0.75 for a pure doublet), which makes B2GP-PLYP-D3(BJ) less sure.", "In the reference determinant of B2GP-PLYP-D3(BJ), RuOCl3 at the anion's structure is a mixture of spins (⟨S²⟩ is 0.92, against 0.75 for a pure doublet), which makes B2GP-PLYP-D3(BJ) less sure."]}, "run_times": ["search over shapes, conformers and spins, with the learned potential OrbMol-v2, 2 runs (4 to 5 atoms): 17 to 26 s each on 4 vCPUs (AMD EPYC).", "ωB97X-D3(BJ) relaxations of a neutral species, with its vibrations, and its single points in four functionals and with spin–orbit coupling, and its ions at that structure, its Hartree–Fock orbitals and its dipole in small fields, in PySCF, 5 runs (1 to 5 atoms): 20 to 1,807 s each on 4 vCPUs (AMD EPYC, Intel Xeon).", "CCSD(T) in a quadruple-zeta basis, in PySCF, 18 runs (4 to 5 atoms): 412 to 4,182 s each on 16 vCPUs (AMD EPYC, Intel Xeon).", "search over the ions' shapes, conformers and spins, with the learned potential OrbMol-v2, 3 runs (4 to 5 atoms): 28 to 41 s each on 4 vCPUs (AMD EPYC).", "ωB97X-D3(BJ) relaxations of a cation, with its vibrations, and its single points in four functionals and with spin–orbit coupling, in PySCF, 5 runs (1 to 5 atoms): 7 to 1,917 s each on 4 vCPUs (AMD EPYC).", "ωB97X-D3(BJ) relaxations of an anion, with its vibrations, and its single points in four functionals and with spin–orbit coupling, in PySCF, 5 runs (1 to 5 atoms): 10 to 2,541 s each on 4 vCPUs (AMD EPYC).", "CCSD(T) in a quadruple-zeta basis, in PySCF, 6 runs (1 atoms): 5 to 10 s each on 4 vCPUs (AMD EPYC)."]}